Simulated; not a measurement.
{"formula": "Mg3Nb2O8", "space_group": "C2/m", "property": "lattice thermal conductivity", "of": {"temperature_K": 300}, "method": {"name": "the phonons' Boltzmann equation with three-phonon, four-phonon and isotope scattering, and wave-like tunnelling between branches, on forces from r²SCAN", "program": "The DFT code, phono3py 4.13 and FourPhonon 1.3, with our own scripts for the force constants", "known_error": "In our test of r²SCAN near 300 K on 44 crystals that are bonded in three dimensions, it lay typically 13% above single crystals' measured values and 50% above polycrystals', and one in ten was off by a factor of 2."}, "notes": ["The crystal is taken as perfectly ordered, and any mixing of its elements on one kind of site, as in a solid solution, would usually lower the conductivity, and greatly if their masses differ widely.", "The conductivity is a mean over directions, for the perfect lattice as it is at 0 K, whether or not that survives to this temperature.", "The force constants were fitted to the forces in 108 randomly displaced supercells, with Born charges found by perturbation theory with r²SCAN.", "The strongest bonds set the cubic forces' share, which says little of a loosely held atom.", "The carriers' medians are weighted by the heat that each mode carries, and that of the free path needn't be the product of the other two. These medians follow whichever modes still carry the heat, so more scattering can raise them.", "Branches are counted from the lowest at each wavevector.", "The phonons' mesh has 630 wavevectors, and a listed mode's share of the heat is that of all its equivalent wavevectors together. The modes nearest Γ also stand for the longer waves that the mesh misses, so their shares, and those of the lowest frequencies, depend on the mesh.", "Tunnelling between branches is in the conductivity, and is left out of the shares of the heat and of the medians.", "The grains' walls are taken to scatter every phonon. The values by axis within one grain have the bulk crystal's tunnelling.", "An element's sites are numbered in the order in which the structure lists them.", "Wavevectors q are in the reciprocal axes of the conventional cell.", "The remaining notes are on the crystal's structure and ground state.", "In a wide-gap oxide of Ti, V, Nb, Ta, Mo or W, the gap in r²SCAN is typically 0 to 15% below the measured edge of absorption, by our tests."], "values": {"conductivity_W_per_m_K": 11, "conductivity_by_axis_W_per_m_K": {"a": 11, "b": 11, "c": 10}, "principal_conductivities_W_per_m_K": [9.6, 11, 12], "isotopically_pure_conductivity_W_per_m_K": 11, "conductivity_in_100_nm_grains_W_per_m_K": 6.5, "conductivity_by_axis_within_one_100_nm_grain_W_per_m_K": {"a": 6.4, "b": 6.7, "c": 6.8}, "frequency_below_which_heat_is_carried_in_100_nm_grains_cm-1": {"50%": 100, "90%": 282}, "percent_of_heat_by_the_lowest_three_branches_in_100_nm_grains": 68, "lattice_thermal_diffusivity_mm2_per_s": 4.1, "isochoric_heat_capacity_MJ_per_m3_K": 2.59, "heat_carriers": {"median_free_path_nm": 55, "median_speed_km_per_s": 3.9, "median_lifetime_ps": 13, "percent_of_heat_capacity_that_carries_half_the_heat": 0.8}, "frequency_below_which_heat_is_carried_cm-1": {"50%": 75, "90%": 228}, "percent_of_heat_by_frequency_cm-1": {"0 to 50": 25, "50 to 100": 41, "100 to 150": 16, "150 to 200": 5, "200 to 250": 4, "250 to 300": 3, "300 to 350": 2, "over 350": 4}, "percent_of_heat_by_branch": {"1": 21, "2": 37, "3": 22, "4": 2, "5": 2, "6": 2, "7 to 39": 14}, "modes_that_carry_the_most_heat": [{"branch": 2, "at": "q = (0, 1/7, 0)", "equivalent_wavevectors": 2, "frequency_cm-1": 35, "speed_km_per_s": 4.5, "lifetime_ps": 110, "percent_of_heat": 3.6}, {"branch": 3, "at": "q = (1/5, 0, 0)", "equivalent_wavevectors": 2, "frequency_cm-1": 52, "speed_km_per_s": 7.5, "lifetime_ps": 42, "percent_of_heat": 3.2}, {"branch": 2, "at": "q = (1/5, 0, −1/9)", "equivalent_wavevectors": 2, "frequency_cm-1": 36, "speed_km_per_s": 4.4, "lifetime_ps": 98, "percent_of_heat": 2.8}, {"branch": 2, "at": "q = (1/5, 1/7, 0)", "equivalent_wavevectors": 4, "frequency_cm-1": 44, "speed_km_per_s": 4.4, "lifetime_ps": 49, "percent_of_heat": 2.5}, {"branch": 3, "at": "q = (0, 1/7, 0)", "equivalent_wavevectors": 2, "frequency_cm-1": 54, "speed_km_per_s": 6.7, "lifetime_ps": 29, "percent_of_heat": 2.2}, {"branch": 1, "at": "q = (1/5, 0, −1/9)", "equivalent_wavevectors": 2, "frequency_cm-1": 30, "speed_km_per_s": 4.0, "lifetime_ps": 89, "percent_of_heat": 2.1}, {"branch": 3, "at": "q = (1/5, 1/7, 0)", "equivalent_wavevectors": 4, "frequency_cm-1": 70, "speed_km_per_s": 6.6, "lifetime_ps": 17, "percent_of_heat": 1.9}, {"branch": 3, "at": "q = (1/5, 1/7, −1/9)", "equivalent_wavevectors": 4, "frequency_cm-1": 82, "speed_km_per_s": 6.8, "lifetime_ps": 16, "percent_of_heat": 1.9}], "heat_capacity_weighted_anharmonic_linewidth_percent_of_frequency": 1.5, "cubic_forces_at_classical_thermal_displacements_percent_of_harmonic": 15, "four_phonon_percent_of_heat_carrying_phonons_scattering": 3, "tunnelling_percent_of_conductivity": 4}, "structure": {"cell": {"a": 10.475, "b": 6.077, "c": 5.173, "beta": 111.57}, "sites": [["Mg", "2a", 0, 0, 0], ["Mg", "4h", 0, 0.2569, 0.5], ["Nb", "4i", 0.3113, 0, 0.8488], ["O", "4i", 0.1157, 0, 0.7447], ["O", "4i", 0.3834, 0, 0.2315], ["O", "8j", 0.1182, 0.2521, 0.2545]], "relaxed_in": "r²SCAN", "starting_structure": "a calculated one from the Alexandria database"}, "ground_state": {"method": "r²SCAN", "program": "dft", "energy_above_hull_meV_per_atom": 47, "magnetic_order": "none"}, "notes_on_the_results": {"notes": ["The direction of the lowest principal value lies 22° from the normal to a and b.", "The conductivity would be 3% higher without four-phonon scattering, and 1% lower in the relaxation-time approximation.", "Our own correction for the longest sound waves, which phono3py's mesh samples poorly, gives 14% of the conductivity.", "Tunnelling isn't calculated again for the mean values without four-phonon scattering, with one isotope of each element and in grains, but is held at 0.44 W/(m K).", "By the fitted force constants, the lowest optical mode at Γ is 125 cm⁻¹, moving the atoms mostly along b, with 67% of its kinetic energy on Nb and 23% on O (18% on O3); and the lowest mode of the waves that double the cell, at the zone-boundary point q = (1, 0, 0), is 67 cm⁻¹, moving the atoms mostly along c, with 53% of its kinetic energy on Nb, 31% on O (17% on O3 and 12% on O2) and 17% on Mg (12% on Mg2).", "A separate calculation of its harmonic spectrum, by frozen waves, found no imaginary mode at its own wavevectors."]}, "run_times": {"this_property": ["Drawing of randomly displaced supercells: 2 s on 4 vCPUs (Intel Xeon).", "r²SCAN single point, 76 runs: from 9 s (39 atoms, 4 k-points) to 25 s (52 atoms, 2×2×2 k-mesh) on 4 vCPUs (AMD EPYC), summing to 22 min.", "r²SCAN single point, 36 runs: from 9 s (39 atoms, 18 k-points) to 21 s (65 atoms, 9 k-points) on 16 vCPUs, summing to 6.9 min.", "r²SCAN DFPT permittivity and Born charges with their ground state (13 atoms, 64 k-points, further k-points of its own for the field's response): 7 s on 16 vCPUs (Intel Xeon).", "phono3py and FourPhonon, phonon Boltzmann transport with three-phonon scattering and randomly sampled four-phonon processes, after a fit of force constants to given forces (13 atoms, 630 three-phonon q-points): 6.8 min on 16 vCPUs (AMD EPYC).", "Together these used 5.1 vCPU-hours."]}}